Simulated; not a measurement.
{"formula": "CaBiOsO6", "space_group": "P-31c", "property": "magnetic ground state among collinear orders", "method": {"name": "r²SCAN", "program": "dft", "known_error": "On oxides and halides that come out as metals without a U in our tests, it told rightly whether a magnet has a net moment or is an antiferromagnet in 25 of 44, and gave moments to 32 of 38 that have no magnetic order. Its competing phases and elements may have used any of our builds. Put on one zero, their energies agreed within 0.13 meV per atom in nine of ten, but about one magnetic run in fifty ended in another state."}, "notes": ["The moments are spins alone, and a site's is that within a sphere whose radius is about 0.4 of its atom's shortest bond. That holds only a third to three quarters of a 4d or 5d ion's spin.", "The values with spin–orbit coupling rest on a further run, with no atom moved and the spins started along c. All the others leave it out.", "The polarisation is averaged over about 0.1 eV.", "Without a U, r²SCAN can turn an insulating oxide or halide with moments into a metal.", "The magnetic orders were compared without spin–orbit coupling, which is strong on Os, and can change which is lowest.", "r²SCAN can give a metal moments that are too large, or that the real one lacks, and can choose the wrong order."], "caution": "Some of these results are doubtful; see the notes after them.", "values": {"magnetic_order": "ferromagnetic", "kind_of_order_is_decided_in_this_method": true, "net_moment_μB_per_formula_unit": 1.0, "magnetisation_T": 0.093, "site_moments_μB": {"Os": 0.53}, "spin_polarisation_at_fermi_level_percent": 100, "whole_band_gap_of_the_insulating_spin_eV": 1.45, "with_spin_orbit": {"sizes_of_spin_moments_μB": {"Os": 0.48}, "net_spin_moment_μB_per_formula_unit": 0.91}, "without_it_on_the_same_k_points": {"sizes_of_spin_moments_μB": {"Os": 0.53}, "net_spin_moment_μB_per_formula_unit": 1.0}, "list_of_orders": [{"order": "parallel spins", "energy_meV_per_magnetic_atom": 0}, {"order": "spins opposed in none of the Os–Os pairs at 5.55 Å and half at 5.68 Å", "energy_meV_per_magnetic_atom": 7.7}, {"order": "spins opposed in none of the Os–Os pairs at 5.55 Å and all at 5.68 Å", "energy_meV_per_magnetic_atom": 13.7}, {"order": "spins opposed in 2/3 of the Os–Os pairs at 5.55 Å and 1/3 at 5.68 Å", "energy_meV_per_magnetic_atom": 56}]}, "structure": {"cell": {"a": 5.552, "c": 9.376}, "sites": [["Ca", "2b", 0, 0, 0], ["Bi", "2c", "1/3", "2/3", 0.25], ["Os", "2d", "2/3", "1/3", 0.25], ["O", "12i", 0.0493, 0.3828, 0.637]], "relaxed_in": "r²SCAN", "starting_structure": "a calculated one from the Alexandria database"}, "ground_state": {"method": "r²SCAN", "program": "dft", "energy_above_hull_meV_per_atom": 15}, "notes_on_the_results": {"notes": ["By their coarse meshes of k-points, the list's energies can be several meV off.", "This is the lowest state found from nine collinear starts. The list's distances and energies, per Os, are from rougher runs with fewer k-points, on the structure relaxed from parallel spins. With the full k-points, and relaxed only where that promised a gain, the best other state lies 6.5 meV per Os higher. The list leaves out further states, from +57 up.", "It is a half-metal, with its gap in the minority spin."]}}